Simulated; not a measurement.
{"material": "bilayer CaPS₃", "family": "van der Waals bilayers", "design": {"layer": "CaPS3"}, "joint": "bilayer CaPS₃", "method": "Two layers in vacuum, at 0 K, with their atoms and lattice relaxed in r²SCAN+rVV10 (PAW, 500 eV, and 700 eV for the lattice). They are also pressed up to 1.2 Å closer and relaxed again, and the lower minimum is kept. Stiffnesses are those between the layers' centres of mass, with each plane of atoms free to move as a whole, and that for shear is the mean of two directions. The parted layers keep the joint's lattice. Where a crystal has two unlike gaps that alternate, only one is calculated. Band gaps are found on a k-mesh, where any spin–orbit shift is r²SCAN's, and any shift to HSE06 is interpolated from a mesh that may be coarser. Energies and forces have no spin–orbit coupling or dipole correction. No other stacking, magnetic order or charge-density wave is sought.", "check_against_measurements": {"summary": "Against the shear modes of few-layer graphene, hBN and 18 stacks of chalcogenides, measured by Raman scattering or pump and probe, the mean shear stiffness was 38% off in a change between two of them, and it met the check's bar only without Bi₂Te₃ (Zhao et al., 2014), which had been set aside beforehand. It was too low in every case, and by 26 to 62% in the tellurides, among them MnBi₂Te₄ (Bartram et al., 2022), the only magnet or ternary, and one crystal's softer direction was threefold off (Froehlicher et al., 2017). Against breathing modes the normal stiffness was too low in 17 of 20 crystals, and most of its error is from Bi₂Te₃ and MnBi₂Te₄, whose measurements others contradict. The gap was 0.15 Å wider on average than 26 bulk crystals' (Crystallography Open Database), or 0.08 Å without the four whose outermost atoms are pnictogens. The work of separation missed its bar, and at 0.19 J/m² off in a change did no better than predicting none.", "properties": {"shear stiffness": {"bar": "met", "least_change_taken_as_resolved": "40%"}, "normal stiffness": {"bar": "missed, with an error in a change of 76% on all 20 crystals, against a bar of 28%, and 104% for predicting no change", "least_change_taken_as_resolved": "80%"}, "gap between the layers": {"bar": "missed, with an error in a change of 0.33 Å, against a bar of 0.15, and 0.64 for predicting no change", "least_change_taken_as_resolved": "0.35 Å"}}, "failed": {"work of separation": "an error in a change of 0.19 J/m², against a bar of 0.10 and 0.19 for predicting no change"}}, "start": "The layers began as they lie in a library's structure of the crystal, which a learned potential had relaxed. The library doesn't list that structure as measured. Their gap began at 3.73 Å. Once relaxed, they were pressed 1.2 Å closer and relaxed again, which led to the same energy, within 0.002 J/m².", "spins": "The calculation has no spin polarisation.", "k_mesh": [10, 10], "values": {"normal_stiffness_GPa_per_nm": 42.0, "breathing_mode_per_cm": 39.6, "breathing_mode_share_of_rigid_motion": 1.0, "shear_stiffness_GPa_per_nm": 9.4, "shear_modes_per_cm": [17.8, 19.6], "gap_between_outermost_nuclei_angstrom": 3.219, "nearest_atoms": "S–S", "nearest_distance_angstrom": 3.74, "work_of_separation_J_per_m2": 0.195, "rigid_pull_angstrom_and_J_per_m2": [[-0.361, 0.0433], [-0.181, 0.0089], [-0.001, 0.0], [0.179, 0.0058], [0.359, 0.0194], [0.539, 0.0362], [0.719, 0.0538], [0.899, 0.0706], [1.079, 0.0859]], "one_layer_as_it_lies_in_the_joint": {"method": "HSE06 plus r²SCAN's spin–orbit shift", "band_gap_eV": 3.77}, "bilayer": {"method": "HSE06 plus r²SCAN's spin–orbit shift", "band_gap_eV": 3.73}}, "structure_before_relaxing": {"lattice_angstrom": [[6.5971, 0.0, 0.0], [-3.2985, 5.7158, 0.0], [0.0, 0.0, 25.92]], "symbols": ["Ca", "S", "Ca", "P", "P", "S", "S", "S", "S", "S", "Ca", "S", "Ca", "P", "P", "S", "S", "S", "S", "S"], "positions_angstrom": [[4.38, 1.91, 9.4], [-1.234, 4.019, 7.705], [1.081, 3.806, 9.4], [1.084, 0.0, 8.283], [1.079, 0.0, 10.516], [3.397, 4.019, 11.095], [5.718, 0.0, 7.719], [0.098, 1.697, 11.095], [2.065, 1.697, 7.705], [3.042, 0.0, 11.081], [-0.054, 1.91, 16.52], [0.929, 4.019, 14.825], [3.244, 3.806, 16.52], [3.247, 0.0, 15.404], [3.242, 0.0, 17.637], [-1.038, 4.019, 18.215], [1.284, 0.0, 14.839], [2.261, 1.697, 18.215], [4.227, 1.697, 14.825], [5.204, 0.0, 18.201]], "layer": [0, 0, 0, 0, 0, 0, 0, 0, 0, 0, 1, 1, 1, 1, 1, 1, 1, 1, 1, 1]}, "structure": {"lattice_angstrom": [[6.5184, 0.0, 0.0], [-3.2592, 5.6463, 0.0], [0.0, 0.0, 25.92]], "symbols": ["Ca", "S", "Ca", "P", "P", "S", "S", "S", "S", "S", "Ca", "S", "Ca", "P", "P", "S", "S", "S", "S", "S"], "positions_angstrom": [[4.353, 1.885, 9.661], [-1.195, 3.959, 7.978], [1.093, 3.762, 9.661], [1.089, 0.0, 8.553], [1.089, 0.0, 10.771], [3.377, 3.957, 11.351], [5.658, 0.0, 7.977], [0.118, 1.69, 11.351], [2.064, 1.688, 7.978], [3.045, 0.0, 11.327], [-0.079, 1.885, 16.26], [0.897, 3.957, 14.57], [3.18, 3.762, 16.26], [3.185, 0.0, 15.15], [3.185, 0.0, 17.368], [-1.05, 3.959, 17.943], [1.229, 0.0, 14.594], [2.21, 1.688, 17.943], [4.156, 1.69, 14.57], [5.134, 0.0, 17.944]], "layer": [0, 0, 0, 0, 0, 0, 0, 0, 0, 0, 1, 1, 1, 1, 1, 1, 1, 1, 1, 1]}, "run_times": ["r²SCAN+rVV10 relaxation of the lattice in the DFT code, 2 runs (20 atoms): 139 to 203 s each on 16 vCPUs (AMD EPYC).", "r²SCAN+rVV10 relaxation, 3 runs (10 to 20 atoms): 14 to 72 s each on 16 vCPUs (AMD EPYC, Intel Xeon).", "r²SCAN+rVV10 single points, 9 runs (20 atoms): 61 to 871 s each on 16 vCPUs (AMD EPYC, Intel Xeon).", "r²SCAN+rVV10 band edges, 4 runs (10 to 20 atoms): 12 to 23 s each on 16 vCPUs (AMD EPYC, Intel Xeon).", "r²SCAN spin–orbit band edges (10 atoms): 142 s on 16 vCPUs (Intel Xeon).", "HSE06 band edges, 2 runs (10 to 20 atoms): 36 to 161 s each on 16 vCPUs (AMD EPYC, Intel Xeon).", "r²SCAN spin–orbit band edges (20 atoms): 57 s on 60 vCPUs (AMD EPYC)."]}